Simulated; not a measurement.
{"kind": "a ferroelectric domain wall's energy and its barrier to moving", "material": "GaN", "phase": "wurtzite (P6₃mc), whose non-polar parent has flat hexagonal layers. That phase is assumed, and needn't be the stable one, nor switch in practice", "condition": "a bulk crystal strained across its polar axis, by +5% in both directions, with c relaxed, as in a film", "wall": "180° wall on (21-30), an IDB* with a kink every 2½ cells, whose step moves those kinks", "method": "Plane-wave PAW DFT at 0 K, with no applied field and no zero-point energy, in our DFT code, whose builds are named with the runs below. The main method is r²SCAN+rVV10, on whose forces the structures were relaxed. The periodic cell has 108 sites and two walls, and is 29 Å long. Its first two vectors are the single domain's, and its third was free, under that domain's own stress, so that the energies are enthalpies. The two domains were joined at a plane and relaxed, from 3 starts. The learned potential PET-MAD then relaxed 15 shaken or shifted copies of one wall, and found no other low form that passed our tests. The step is a climbing elastic band of 7 images, on which one wall moves by 1.09 Å to its next like place, everywhere at once. PET-MAD relaxed 4 starting paths, and DFT 1 of them, with steps that the potential proposed. All that was done again in r²SCAN and PBEsol, each from its own relaxed crystal. The values in LDA and HSE06 are single points on the main method's structures, stretched to each one's own lattice, which tend to agree better than separate relaxations would. Our DFT code's energies are on a 4×3×1 k-mesh through Γ, where the relaxations had it shifted, at a cutoff of 540 eV (510 in HSE06). Its search for lower electronic states was on for each of those points, which were closed shells, without spin. A real wall moves far more easily, by small nuclei and with the help of heat.", "numerical_checks": "In a few early wurtzites and PbTiO₃, VASP's wall energies and barriers on the same structures lay within 3% of these. In 19 walls a search three times as wide changed no energy by over 0.1%, and lowered no barrier by over 3.4 mJ/m² (7%). In short cells of 17 wurtzites and PbTiO₃ the RPA's wall energies lay 3 to 14% over r²SCAN's, and its barriers within 9%. In AgI, CuI and CuBr its energies were 25 to 290% higher, and its barriers up to 41%. In nine fluorites its energies lay within 3%, but for the Pbca wall's, which were about 10 mJ/m² (35 to 71%) lower, and its barriers were up to 54% higher. In longer cells GaN's values moved by under 1%, and the energy and barrier of PbTiO₃'s 90° wall by 1.5 and 11%.", "series": ["The 180° wall on (21-30), an IDB* with a kink every 2½ cells, whose step moves those kinks, in bulk GaN that is strained across its polar axis, changing the biaxial strain"], "lab_check": "No measured barrier or binding energy was found, nor any directly measured wall energy, so those are unchecked. The main method met five of six marks on walls' structure and gap, which were set beforehand. At GaN's (10-10) wall one domain's Ga layers lie 7.5 pm along c from the other's N layers, against a measured 8 ± 1 (7% less), and the wall expands by 4.7 pm, against 0 ± 4, which is the miss (1.7% of the planes' spacing; Labat et al., doi:10.1021/acsnano.5b03857). That plane is lower than (11-20), as is seen. The gap there is unchanged within 0.4%, where luminescence suggests a fall of 0.55% (arXiv:1607.04036). That met its mark only barely, so small changes of a gap shouldn't be trusted. In GaN with 31% Sc, the steps between facing columns are 2% larger for the metals, and 15% smaller for N, than those imaged in a film that its authors modelled at that share (arXiv:2312.08645).", "wall_energy_mJ_per_m2": {"r²SCAN+rVV10": 284.0, "r²SCAN": 268.6, "PBEsol": 262.9, "LDA": 286.1, "HSE06": 260.4}, "barrier_to_one_step_mJ_per_m2": {"r²SCAN+rVV10": 148.1, "r²SCAN": 149.9, "PBEsol": 140.9, "LDA": 148.8, "HSE06": 150.2}, "agreement": "The methods agree on the sign of the wall's energy, and span 9% of the largest value. The methods agree on the sign of the barrier, and span 6% of the largest value.", "frame": "The wall lies in the xy plane, with the domain A above it and B below, and a step moves it upwards, so that B grows. From the non-polar parent, A's cations are shifted against its anions towards +x, and B's towards −x, and at a 90° wall both towards +z as well. A row is a line of atoms along x.", "in_r²SCAN+rVV10": {"single_domain": {"lattice_Å": {"a": 3.336, "c": 5.049}, "tensile_stress_GPa": {"a": 18.5, "c": 0.0}, "change_of_polarisation_as_the_wall_passes_by_Berry_phases_µC_per_cm2": 234.5}, "expansion_across_the_wall_pm": 6, "offset_of_A's_cation_lattice_from_B's_along_x_and_y_pm": [65, 0], "rows_across_the_wall": {"columns": "element, height above the wall (Å), shift along x (Å) from the middle of its three anions in the basal plane and the two along c", "rows": ["Ga -6.9 -0.566", "Ga -6.2 -0.566", "Ga -5.8 -0.566", "Ga -5.1 -0.565", "Ga -4.7 -0.568", "Ga -4.0 -0.567", "Ga -3.6 -0.569", "Ga -2.9 -0.565", "Ga -2.5 -0.567", "Ga -1.8 -0.563", "Ga -1.5 -0.451", "Ga -0.7 -0.448", "Ga -0.4 -0.449", "Ga 0.4 0.449", "Ga 0.7 0.448", "Ga 1.5 0.451", "Ga 1.8 0.563", "Ga 2.5 0.567", "Ga 2.9 0.565", "Ga 3.6 0.569", "Ga 4.0 0.567", "Ga 4.7 0.568", "Ga 5.1 0.565", "Ga 5.8 0.566", "Ga 6.2 0.566", "Ga 6.9 0.566", "Ga 7.3 0.566"]}, "bonds_and_charges": {"about": "An ion's neighbours are the counter-ions within 1.27 times the mean of its three shortest bonds.", "in_a_domain": {"Ga": {"ions_by_number_of_neighbours": {"4": 2}, "shortest_mean_longest_bond_Å": [1.959, 1.995, 2.008], "least_and_most_Bader_charge": [1.64, 1.64]}, "N": {"least_and_most_Bader_charge": [-1.64, -1.64]}}, "within_2.9_Å_of_the_wall": {"Ga": {"ions_by_number_of_neighbours": {"4": 10}, "shortest_mean_longest_bond_Å": [1.955, 1.994, 2.027], "least_and_most_Bader_charge": [1.64, 1.66]}, "N": {"least_and_most_Bader_charge": [-1.65, -1.64]}}, "the_same_at_the_top_of_the_step": {"Ga": {"ions_by_number_of_neighbours": {"4": 10}, "shortest_mean_longest_bond_Å": [1.954, 2.001, 2.413], "least_and_most_Bader_charge": [1.62, 1.66]}, "N": {"least_and_most_Bader_charge": [-1.67, -1.64]}}}, "step": {"wall's_area_in_the_cell_Å2": 44.6, "images'_energies_meV": [0, 143, 355, 412, 333, 412, 352, 143, 0], "share_of_the_step's_dipole_by_formal_charges": [0.0, 0.11, 0.23, 0.33, 0.5, 0.67, 0.77, 0.89, 1.0], "furthest_move": "Ga, by 0.62 Å", "order": "The cell's 2 moving rows go one after another.", "field_that_would_tilt_every_image_below_the_start_to_first_order_MV_per_cm": 21.0}}, "in_r²SCAN": {"lattice_Å": {"a": 3.343, "c": 5.063}, "tensile_stress_GPa": {"a": 18.3, "c": 0.0}, "change_of_polarisation_as_the_wall_passes_by_Berry_phases_µC_per_cm2": 234.5}, "in_PBEsol": {"lattice_Å": {"a": 3.342, "c": 5.061}, "tensile_stress_GPa": {"a": 17.4, "c": 0.0}, "change_of_polarisation_as_the_wall_passes_by_Berry_phases_µC_per_cm2": 234.3}, "band_edges": {"about": "On the k-mesh, with the potentials lined up in the middles of the domains.", "r²SCAN+rVV10": {"gap_of_a_single_domain_eV": 1.698, "gap_of_the_cell_with_walls_eV": 1.672, "shifts_of_its_valence_and_conduction_edges_eV": [0.02, 0.0]}, "HSE06": {"gap_of_a_single_domain_eV": 2.507, "gap_of_the_cell_with_walls_eV": 2.482, "shifts_of_its_valence_and_conduction_edges_eV": [0.02, 0.0]}}, "structure_in_r²SCAN+rVV10": {"about": "The atoms within 5.5 Å of the plane where the domains were joined, in Å.", "cell": [[5.049, 0.0, 0.0], [0.0, 8.826, 0.0], [0.0, 3.157, 29.598]], "atoms": ["Ga -0.404 -0.001 -5.121", "N 2.686 -0.001 -5.123", "Ga 2.118 1.890 -4.763", "N 0.161 1.891 -4.759", "Ga -0.405 5.674 -4.033", "N 2.686 5.670 -4.032", "Ga 2.118 7.559 -3.673", "N 0.161 7.562 -3.667", "Ga -0.404 2.518 -2.932", "N 2.688 2.523 -2.941", "Ga 2.118 4.411 -2.570", "N 0.163 4.409 -2.576", "Ga -0.405 8.201 -1.839", "N 2.690 8.192 -1.850", "Ga 2.137 1.247 -1.514", "N 0.150 1.253 -1.500", "Ga -0.387 5.075 -0.776", "N 2.676 5.055 -0.770", "Ga 2.138 6.919 -0.415", "N 0.152 6.937 -0.404", "Ga 0.226 1.906 0.417", "N 2.212 1.888 0.406", "Ga 2.751 3.750 0.778", "N -0.313 3.771 0.773", "Ga 0.227 7.578 1.516", "N 2.214 7.572 1.502", "Ga 2.768 0.624 1.841", "N -0.326 0.633 1.853", "Ga 0.245 4.415 2.573", "N 2.201 4.416 2.578", "Ga 2.768 6.307 2.934", "N -0.324 6.302 2.943", "Ga 0.246 1.266 3.675", "N 2.203 1.263 3.669", "Ga 2.769 3.152 4.035", "N -0.322 3.155 4.034", "Ga 0.245 6.935 4.765", "N 2.203 6.934 4.761", "Ga 2.768 8.827 5.124", "N -0.323 8.827 5.125"]}, "run_times": ["r²SCAN+rVV10 relaxation of the unit cell in our DFT code, with starts or steps proposed by the learned potential PET-MAD, and its Berry phases, 2 runs (4 atoms): 25 to 29 s each on 8 vCPUs (AMD EPYC).", "r²SCAN+rVV10 relaxations and elastic bands of a clean wall in our DFT code, with starts or steps proposed by the learned potential PET-MAD (108 atoms): 1,443 s on 8 vCPUs (AMD EPYC).", "r²SCAN+rVV10 single points in our DFT code, with a search for lower electronic states (108 atoms): 166 s on 8 vCPUs (AMD EPYC).", "LDA relaxation of the unit cell in our DFT code, with starts or steps proposed by the learned potential PET-MAD, and its Berry phases, 2 runs (4 atoms): 28 to 34 s each on 8 vCPUs (AMD EPYC).", "LDA single points in our DFT code, with a search for lower electronic states (108 atoms): 122 s on 8 vCPUs (AMD EPYC).", "HSE06 relaxation of the unit cell in our DFT code, with starts or steps proposed by the learned potential PET-MAD, 2 runs (4 atoms): 28 to 31 s each on 8 vCPUs (AMD EPYC).", "HSE06 single points in our DFT code, with a search for lower electronic states (108 atoms): 60 s on one H200.", "r²SCAN relaxation of the unit cell in our DFT code, with starts or steps proposed by the learned potential PET-MAD, and its Berry phases, 2 runs (4 atoms): 25 to 31 s each on 8 vCPUs (AMD EPYC).", "r²SCAN relaxations and elastic bands of a clean wall in our DFT code, with starts or steps proposed by the learned potential PET-MAD (108 atoms): 1,438 s on 8 vCPUs (AMD EPYC).", "r²SCAN single points in our DFT code, with a search for lower electronic states (108 atoms): 163 s on 8 vCPUs (AMD EPYC).", "PBEsol relaxation of the unit cell in our DFT code, with starts or steps proposed by the learned potential PET-MAD, and its Berry phases, 2 runs (4 atoms): 22 to 28 s each on 8 vCPUs (AMD EPYC).", "PBEsol relaxations and elastic bands of a clean wall in our DFT code, with starts or steps proposed by the learned potential PET-MAD (108 atoms): 1,519 s on 8 vCPUs (AMD EPYC).", "PBEsol single points in our DFT code, with a search for lower electronic states (108 atoms): 152 s on 8 vCPUs (AMD EPYC)."]}